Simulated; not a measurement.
{"formula": "MnPF", "space_group": "P-1", "property": "electric field gradients and quadrupole couplings", "method": {"name": "r²SCAN", "program": "dft", "known_error": "In our tests on 74 crystals, none a known magnet or with a U, 83 quadrupole couplings lay typically 10% from the measured ones, but small ones can be far off, and in four salts with nearly degenerate d orbitals Fe's Mössbauer splittings were mostly 1.6 to 3 times too large."}, "notes": ["The gradients are for atoms at rest. Vzz is the tensor's principal value of largest size. A coupling is the size of eQVzz/h, for the isotope's tabulated quadrupole moment Q (Stone, IAEA, INDC(NDS)-0833, 2021).", "The gradients are those of the magnetic state, whose order, uneven filling of the orbitals or slight distortion can give a site a gradient or an asymmetry that the structure's symmetry forbids. Where it makes a site's atoms differ, the largest is given. An NQR line leaves out the hyperfine field of that order, which would split it.", "The remaining notes are on the crystal's structure and ground state.", "r²SCAN can choose the wrong magnetic order, or give one to a crystal that really has none."], "caution": "The crystal's structure or ground state is in some doubt; see the notes after the results.", "values": {"sites": {"Mn": {"Vzz_1e21_V_per_m2": 2.8, "asymmetry": 0.14, "Vzz_axis": "at 56° to its shortest bond (to F)", "isotope": "55Mn", "quadrupole_coupling_size_MHz": 22.3, "highest_NQR_line_MHz": 6.67}, "P": {"Vzz_1e21_V_per_m2": 9.65, "asymmetry": 0.49}, "F": {"Vzz_1e21_V_per_m2": -5.24, "asymmetry": 0.41}}}, "structure": {"cell": {"a": 3.79, "b": 4.452, "c": 6.075, "alpha": 101.01, "beta": 99.12, "gamma": 103.18}, "sites": [["Mn", "2i", 0.1751, 0.4382, 0.257], ["P", "2i", 0.2696, 0.9274, 0.0821], ["F", "2i", 0.2434, 0.3949, 0.6047]], "relaxed_in": "r²SCAN", "starting_structure": "a calculated one from the Alexandria database"}, "ground_state": {"method": "r²SCAN", "program": "dft", "energy_above_hull_meV_per_atom": 202, "magnetic_order": "antiferromagnetic"}, "notes_on_the_results": {"notes": ["By Löwdin's projections, Mn's d orbitals hold 5.35 electrons, and dxy + dx²−y² − (dxz + dyz)/2 − dz² is +0.07, with z along the axis of Vzz. These counts move charge from anions to cations, so they compare only between sites with like neighbours, and to about 0.03 electron. A positive imbalance makes Vzz more positive, but uneven p orbitals, which aren't counted, often outweigh it.", "The remaining notes are on the crystal's structure and ground state.", "Without a U, the gap in r²SCAN of a compound with moments on an open d shell can be several times too narrow."]}, "run_times": {"this_property": ["r²SCAN single point with electric field gradients (6 atoms, 448 k-points, spin-polarised): 33 s on 16 vCPUs (AMD EPYC).", "r²SCAN single point (6 atoms, 448 k-points, spin-polarised): 39 s on 16 vCPUs (AMD EPYC).", "Together these used 19 vCPU-minutes."]}}